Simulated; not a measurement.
{"formula": "Sn3GeO5", "space_group": "P2_1", "property": "band gap", "method": {"name": "HSE06, without phonons or spin–orbit coupling, but for the values that name the coupling", "program": "dft", "known_error": "In our tests on 31 oxides and halides of Zn, Cd, Ga, In, Ge, Sn or Sb, HSE06's gap was nearly always narrower than the measured one, by 0.55 eV on average."}, "notes": ["HSE06's band edges were sought on its k-mesh, at points where the ground state's bands lie at or near their edges, and where its own levels pointed to a narrower gap. So a place that symmetry doesn't fix is usually taken from those bands, and is only rough.", "The change that spin–orbit coupling makes to the gap is from HSE06 made self-consistent with it.", "Coordinates of k are in the reciprocal axes of the conventional cell."], "structure": {"cell": {"a": 5.392, "b": 10.031, "c": 5.498, "beta": 93.49}, "sites": [["Sn", "2a", 0.0002, 0, 0.0042], ["Sn", "2a", 0.0592, 0.7475, 0.5074], ["Sn", "2a", 0.4724, 0.2474, 0.0554], ["Ge", "2a", 0.4535, 0.0237, 0.5594], ["O", "2a", 0.1711, 0.6674, 0.8574], ["O", "2a", 0.2388, 0.5762, 0.3614], ["O", "2a", 0.2818, 0.0888, 0.799], ["O", "2a", 0.3212, 0.094, 0.2869], ["O", "2a", 0.4235, 0.8492, 0.5583]], "relaxed_in": "r²SCAN", "starting_structure": "a calculated one from the Open Quantum Materials Database"}, "values": {"band_gap_eV": 2.32, "gap_type": "indirect", "valence_top_at": "zone-boundary point k = (0, 0, 0.5)", "conduction_bottom_at": "near k = (0.2, 0, 0.25)", "least_direct_gap_eV": 2.64, "least_direct_gap_at": "near k = (0.1, 0.01, 0.31)", "band_gap_with_spin_orbit_eV": 2.3, "least_direct_gap_with_spin_orbit_eV": 2.61}, "ground_state": {"method": "r²SCAN", "program": "dft", "energy_above_hull_meV_per_atom": 90, "band_gap_eV": 1.88, "band_gap_with_spin_orbit_eV": 1.86, "magnetic_order": "none"}, "run_times": {"this_property": ["HSE06 single point with band energies, 2 runs (18 atoms): 22 s (12 k-points, bands at 2 k-points) and 56 s (45 k-points, bands at 7 k-points) on 16 vCPUs (AMD EPYC).", "HSE06+SOC single point with band energies (18 atoms, 12 k-points, bands at 2 k-points): 3.6 min on 16 vCPUs (Intel Xeon).", "Together these used 79 vCPU-minutes."]}}